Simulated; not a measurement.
{"formula": "Ti2RhPd", "space_group": "I4/mmm", "property": "magnetic ground state among collinear orders", "method": {"name": "r²SCAN", "program": "dft", "known_error": "On metals with no moment on V to Ni or in an f shell in our tests, it told rightly whether a magnet has a net moment or is an antiferromagnet in 4 of 7, gave moments to 7 of 18 that have no magnetic order, and made weak magnets' moments several times too large. Its competing phases and elements may have used any of our builds. Put on one zero, their energies agreed within 0.13 meV per atom in nine of ten, but about one magnetic run in fifty ended in another state."}, "notes": ["The moments are spins alone, and a site's is that within a sphere whose radius is about 0.4 of its atom's shortest bond."], "caution": "Some of these results are doubtful; see the notes after them.", "values": {"magnetic_order": "antiferromagnetic", "kind_of_order_is_decided_in_this_method": true, "net_moment_μB_per_formula_unit": 0.0, "site_moments_μB": {"Ti": [0.49, -0.49]}, "list_of_orders": [{"order": "the ground state's order (spins opposed in half of the Ti–Ti pairs at 3.25 Å)", "energy_meV_per_magnetic_atom": -6.5}, {"order": "parallel spins (0.1 μB on Ti)", "energy_meV_per_magnetic_atom": 0}]}, "structure": {"cell": {"a": 4.077, "c": 7.257}, "sites": [["Ti", "4d", 0, 0.5, 0.25], ["Rh", "2a", 0, 0, 0], ["Pd", "2b", 0, 0, 0.5]], "relaxed_in": "r²SCAN", "starting_structure": "a calculated one from the Alexandria database"}, "ground_state": {"method": "r²SCAN", "program": "dft", "energy_above_hull_meV_per_atom": 43}, "notes_on_the_results": {"notes": ["By their coarse meshes of k-points, the list's energies can be several meV off.", "The crystal's relaxation moved far from the starting structure.", "Spins are parallel out to 2.88 Å, and opposed in all of the Ti–Ti pairs at 3.63 Å and in none at 4.08 Å. The spins form alternating (001) layers, 3.6 Å apart. Only some starts reach its moments, and DFT often gives such a metal moments that the real one lacks, so this one's may not be real.", "This is the lowest state found from ten collinear starts. The list's distances and energies, per Ti, are from rougher runs with fewer k-points, on the structure relaxed from parallel spins. With the two compared states relaxed and with the full k-points, this state lies 65 meV per Ti below the state without moments.", "This order ends lower than in the list, after a relaxation that strains the crystal by up to 12.1%.", "A start with parallel spins that is relaxed from this order's structure ends 6.9 meV per Ti above it. So the larger difference holds a change of structure, and isn't only a coupling of the spins."]}}